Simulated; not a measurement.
{"formula": "AgAu3", "space_group": "Cmmm", "property": "Mössbauer parameters", "of": {"nucleus": "197Au"}, "method": {"name": "r²SCAN", "program": "dft", "known_error": "Those of linear gold(I) were 11 to 38% too small, and those of square-planar gold(III) up to 1.9 mm/s off, most of all where the measured one is near zero."}, "notes": ["Spin–orbit coupling is left out, which can move the gradients at and beside Au. In our tests it moved some heavy elements' by next to nothing, and Bi's in Bi₂Se₃ by over half."], "values": {"sites": {"Au1": {"isomer_shift_mm_per_s": null, "quadrupole_splitting_mm_per_s": 0.5, "Vzz_1e21_V_per_m2": 4.75, "asymmetry": 0.01, "Vzz_axis": "along a (towards a neighbouring Ag)"}, "Au2": {"isomer_shift_mm_per_s": null, "quadrupole_splitting_mm_per_s": 0.7, "Vzz_1e21_V_per_m2": 6.34, "asymmetry": 0.47, "Vzz_axis": "at 90° to its shortest bond (to Au)"}}}, "structure": {"cell": {"a": 5.817, "b": 8.263, "c": 2.903}, "sites": [["Ag", "2a", 0, 0, 0], ["Au", "2b", 0.5, 0, 0], ["Au", "4f", 0.25, 0.25, 0.5]], "relaxed_in": "r²SCAN", "starting_structure": "a calculated one from the Alexandria database"}, "ground_state": {"method": "r²SCAN", "program": "dft", "energy_above_hull_meV_per_atom": 13, "magnetic_order": "none"}, "notes_on_the_results": {"notes": ["The parameters are for atoms at rest. Velocities are for the γ ray of 77.3 keV. The splitting has the sign of eQVzz, for the ground level's tabulated quadrupole moment Q of +547 mb (Stone, IAEA, INDC(NDS)-0833, 2021). A site's number counts its element's sites in the structure's order.", "At Au1 the isomer shift comes out as −0.68 mm/s.", "At Au2 the isomer shift comes out as −0.14 mm/s.", "By Löwdin's projections in the DFT code, Au1's d orbitals hold 9.78 electrons, and dxy + dx²−y² − (dxz + dyz)/2 − dz² is −0.01, with z along the axis of Vzz; Au2's d orbitals hold 9.79 electrons, and dxy + dx²−y² − (dxz + dyz)/2 − dz² is −0.01, with z along the axis of Vzz. These counts move charge from anions to cations, so they compare only between sites with like neighbours, and to about 0.03 electron. A positive imbalance makes Vzz more positive, but uneven p orbitals, which aren't counted, often outweigh it.", "The isomer shift is against a source in Pt, from the density at the nucleus by a straight line that is fitted to the measured shifts of 12 sites. It misses those by nearly a fifth of their range, so the shift isn't given as a value.", "The remaining notes are on the crystal's structure and ground state.", "The crystal lies 13 meV per atom above another structure of this formula, one from the Materials Project in space group Pm-3m."]}, "run_times": {"this_property": ["r²SCAN single point with electric field gradients (4 atoms, 13,718 k-points): 35 s on 16 vCPUs (Intel Xeon).", "r²SCAN single point with electric field gradients on a coarser k-mesh as a check (4 atoms, 5,488 k-points): 42 s on 4 vCPUs (Intel Xeon).", "r²SCAN single point (4 atoms, 2,880 k-points): 31 s on 4 vCPUs (AMD EPYC).", "Together these used 14 vCPU-minutes."]}}